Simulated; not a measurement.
{"formula": "Li2ZrTiRh2Sn2", "space_group": "P-4m2", "property": "band gap", "method": {"name": "HSE06, without phonons or spin–orbit coupling, but for the values that name the coupling", "program": "dft", "known_error": "In our tests on 13 compounds of Ru, Rh or Os without moments, to which it gave under 2.3 eV, HSE06's gap was always wider than the measured one, by 0.35 eV on average."}, "notes": ["HSE06's band edges were sought on its k-mesh, at points where the ground state's bands lie at or near their edges, and where its own levels pointed to a narrower gap. So a place that symmetry doesn't fix is usually taken from those bands, and is only rough.", "The change that spin–orbit coupling makes to the gap is from HSE06 made self-consistent with it.", "Coordinates of k are in the reciprocal axes of the conventional cell."], "structure": {"cell": {"a": 4.49, "c": 6.368}, "sites": [["Li", "2g", 0, 0.5, 0.264], ["Zr", "1a", 0, 0, 0], ["Ti", "1c", 0.5, 0.5, 0.5], ["Rh", "2g", 0, 0.5, 0.7422], ["Sn", "1b", 0.5, 0.5, 0], ["Sn", "1d", 0, 0, 0.5]], "relaxed_in": "r²SCAN", "starting_structure": "a calculated one from the Open Quantum Materials Database"}, "values": {"band_gap_eV": 1.54, "gap_type": "indirect", "valence_top_at": "R", "conduction_bottom_at": "Γ", "least_direct_gap_eV": 1.79, "least_direct_gap_at": "near k = (0.2, 0, 0)", "band_gap_with_spin_orbit_eV": 1.54, "least_direct_gap_with_spin_orbit_eV": 1.75}, "ground_state": {"method": "r²SCAN", "program": "dft", "energy_above_hull_meV_per_atom": 7, "band_gap_eV": 1.22, "band_gap_with_spin_orbit_eV": 1.21, "magnetic_order": "none"}, "run_times": {"this_property": ["HSE06 single point with band energies, 2 runs (8 atoms): 5 s (32 k-points, bands at 1 k-point) and 14 s (108 k-points, bands at 7 k-points) on 16 vCPUs (AMD EPYC).", "HSE06+SOC single point with band energies (8 atoms, 32 k-points, bands at 1 k-point): 59 s on 16 vCPUs (Intel Xeon).", "Together these used 21 vCPU-minutes."]}}